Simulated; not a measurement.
{"reaction": "[Pt(NH₃)₃(H₂O)]²⁺ + NH₃ ⇌ [Pt(NH₃)₄]²⁺ + H₂O", "what": "Binding of NH₃, to give Pt(II) with 4 × ammonia, at a net charge of +2", "ligand": {"name": "ammonia", "as_a_neutral_molecule": "NH₃", "SMILES_without_its_movable_protons,_and_with_its_donors_numbered": "[NH3:1]"}, "about": "An equilibrium in water at 25 °C and infinite dilution, of the sort that decides what wet etches, cleans and polishes dissolve and keep in solution. A complex here has one central atom, and is given in its lowest form found, with whatever number of bound waters that has. Ions and ligands are crossed to fill series, so many of these species would really precipitate, polymerise or react further, or form too slowly to be seen, and none of that is considered.", "series": ["Binding of NH₃, to give M(II) with 4 × ammonia, at a net charge of +2", "Binding of L, with a charge of 0, to give Pt(II) with 4 × L, at a net charge of +2", "Binding of NH₃, to give Pt(II) with n × ammonia, at a net charge of +2"], "method": {"solvent": "There are two models of the water, both inside a continuum. The fuller one gives each solute 12 explicit outer waters, beyond any that are bound to its centre. The other has no outer waters. The continuum has no hydrogen bonds, and hydrates small or highly charged ions too weakly, so without outer waters a reaction that neutralises charge is often too favourable by many powers of ten.", "structures": "The learned potential OrbMol-v2, with a cheap continuum and corrections from DFT, searched the number of bound waters, the donors, the protons' places, the shape and the conformation. The lowest forms were then relaxed in B3LYP-D4 by PySCF, in C-PCM water with SMD's radii, with def2-SVP on H to F, def2-TZVP on heavier atoms (less the main groups' f functions), and diffuse functions on N, chalcogens and halogens. They were ranked by their free energy in ωB97M-V, the main method, less 8 kJ/mol for each bound water, which is our estimate of its gain from outer waters. The lowest was given outer waters, as were any close second and any likely form with one or two more bound waters, which may last only among outer ones. The lowest of those was then taken, by that method and the potential's vibrations, or by DFT's own where those were in doubt. It's used in every method. The model with no outer waters uses the form from which that cluster was begun, which needn't be its own lowest. Except under its clusters, a species is described below as it is with no outer waters.", "outer_waters": "The learned potential searched about 250 arrangements of the outer waters on that form, and B3LYP-D4 relaxed the whole of the likeliest cluster in which the solute keeps its protons and ligands. Its vibrations are from one-sided differences of DFT's forces, less the potential's estimate of their anharmonic error. A solute X has the chemical potential of X(H₂O)₁₂, less that of (H₂O)₁₂ at a twelfth of the liquid's concentration. One minimum so stands for the liquid's many arrangements. Bound waters may come off as it relaxes, which leaves more than 12 outer ones, and those further ones are subtracted at water's own chemical potential. The solute's conformation isn't searched again among the waters, so it may keep an inner hydrogen bond that they would really open. A free ligand, or an ion with only water's ligands, usually has the mean of two or three independent searches. Any CCSD(T) value with outer waters is ωB97M-V's, plus what CCSD(T) changes in the reaction without them, in which each proton is for this counted as H₃O⁺ less H₂O. There is none if a species has another form among the waters.", "free_energies": "All methods share the terms for nuclear motion: a rigid rotor with B3LYP-D4's unscaled harmonic vibrations, from differences of its forces, with Grimme's free-rotor entropy for modes under about 100 cm⁻¹. Small imaginary wavenumbers, which waters' nearly free turns often give, count as real. The terms include the spin's multiplicity and the symmetry number, which for a complex and its clusters is that of its donors on the nearest ideal polyhedron, halved if it's chiral and its ligand isn't. A linear complex has the whole molecule's, if that is larger. Other forms, conformers and orbital degeneracy aren't counted. Solutes are at 1 mol/L, and water is the pure liquid.", "energies": "Final energies are single points by PySCF, in the def2-TZVPD basis with density fitting, in SMD's continuum of water at 25 °C, with SMD18's radii for Br and I and at least 2 Å for each metal. Elements past Kr have def2's scalar-relativistic core potentials, and there is no other relativity, no spin–orbit coupling and no counterpoise correction. The second continuum is C-PCM, with 1.2 times the van der Waals radii (1.32 Å for H, and at least 2.4 Å for metals) and no surface tensions. The values in a vacuum are on the same structures. There most ions with two or more negative charges don't bind their last electrons, which only the basis holds in. CCSD(T) is a composite estimate of its basis limit in a vacuum, with ωB97M-V's solvation energy added: Hartree–Fock in quadruple zeta, MP2's correlation extrapolated from triple and quadruple zeta (both by PySCF), and Psi4's DLPNO-CCSD(T) less its local MP2 in triple zeta, with its normal cut-offs, but for a tight one on pairs and looser ones on triples. The bases are jun-cc-pV(n+d)Z for H, B to F and Al to Cl, cc-pwCVnZ for the d block, and aug-cc-pwCVnZ less its highest diffuse shell for the heavier p block, with core potentials from Cu on. The d block's outer cores and the heavier p block's d shells are correlated, and other cores are frozen. On 14 small reactions of ours, the local approximation was 0.014 eV (0.6% of their mean size) from canonical CCSD(T) on average, and at most 0.04 eV (3%), and bound every complex a little too weakly.", "water": "With outer waters, a water molecule's chemical potential is the step from (H₂O)₁₂ to (H₂O)₁₃, by the means of about 16 searches of each. Without them, it's that of one molecule in the continuum, at 55.34 mol/L.", "properties": "Charges, spins and Wiberg's bond orders are of ωB97M-V's orbitals in SMD, in intrinsic atomic orbitals that are built on the free atoms' Hartree–Fock orbitals. The frontier levels are that calculation's too, where the lowest empty one is often a diffuse state, and the dipole is about the centre of mass.", "tests": "Of 464 species that were searched again with twice the starts, 13 came out over 14 kJ/mol lower with outer waters, which is 2.5 powers of ten in a constant, and 13 as much higher. The largest fall was 25 kJ/mol. Of 925 searches of outer waters on ions that had several, 1 ended over 25 kJ/mol above their middle one, or the lower of two. Such a stray is left out, but wouldn't be noticed in a complex with a ligand, which nearly always has only one. In 189 reactions with no outer waters, ωB97M-V/def2-QZVPPD was 2.9 kJ/mol from the main method on average (4.2% of their free energies' mean size). In 189 reactions with no outer waters, ωB97M-V by Psi4 was 0.9 kJ/mol from the main method on average (1.3% of their free energies' mean size).", "runs": "The runs below include those on rival forms, whose warnings needn't apply to the forms that are used."}, "results": [{"model": "with 12 outer waters", "equation": "[Pt(NH₃)₃(H₂O)]²⁺ + NH₃ ⇌ [Pt(NH₃)₄]²⁺ + H₂O", "known_error": "Against 553 binding constants that were measured, or follow from measured constants, ωB97M-V's values with 12 outer waters were 2.5 powers of ten off on average (50% of their mean size), with a mean error of +1.8. The other methods' average misses were: PBE0-D3(BJ) 3.3, r²SCAN-D4 2.9, CCSD(T) 2.5 (on 131). Between like-charged cases that differ only in the ion or the ligand, the 2741 changes were off by 67% of their measured mean size, and 92% of the 1754 of a power of ten or more had the right sign. Within one oxidation state, the 2708 changes were off by 67% of their measured mean size, and 92% of the 1736 of a power of ten or more had the right sign. The check of ωB97M-V, whose marks were 2 powers of ten, 50% and 85%, was missed. For the 270 with a ligand that we class, like this one, as binding by one donor, the mean error was +0.3, with a standard deviation of 1.9. For the 78 with this case's charges, the mean error was +2.4, with a standard deviation of 1.8. For the 23 with this ligand, the mean error was +1.3, with a standard deviation of 1.1. Too few have this ion to give an error for those.", "scatter": "Independent searches of one solute's outer waters scatter by about 6 kJ/mol, which here is a standard deviation of about 1.5 in the value.", "log₁₀ K of binding": {"ωB97M-V": 10.1, "PBE0-D3(BJ)": 10.6, "r²SCAN-D4": 9.0, "CCSD(T)": 11.0}, "agreement": "The 4 methods agree in sign, and span 2.0, or 20% of ωB97M-V's value. They share the structures and the model of the water, whose errors aren't in that spread."}, {"model": "with no outer waters", "equation": "[Pt(NH₃)₃(H₂O)]²⁺ + NH₃ ⇌ [Pt(NH₃)₄]²⁺ + H₂O", "known_error": "Against 553 binding constants that were measured, or follow from measured constants, ωB97M-V's values with no outer waters were 9.3 powers of ten off on average (185% of their mean size), with a mean error of +9.3. The other methods' average misses were: PBE0-D3(BJ) 10.0, r²SCAN-D4 10.1, LC-ωPBE-D3(BJ) 10.4, CCSD(T) 9.1 (on 188). Between like-charged cases that differ only in the ion or the ligand, the 2741 changes were off by 121% of their measured mean size, and 93% of the 1754 of a power of ten or more had the right sign. Within one oxidation state, the 2708 changes were off by 120% of their measured mean size, and 93% of the 1736 of a power of ten or more had the right sign. The check of ωB97M-V, whose marks were 2 powers of ten, 50% and 85%, was missed. For the 270 with a ligand that we class, like this one, as binding by one donor, the mean error was +6.9, with a standard deviation of 5.1. For the 78 with this case's charges, the mean error was +4.3, with a standard deviation of 3.5. For the 23 with this ligand, the mean error was +3.0, with a standard deviation of 1.5. Too few have this ion to give an error for those.", "log₁₀ K of binding": {"ωB97M-V": 11.7, "PBE0-D3(BJ)": 12.9, "r²SCAN-D4": 12.1, "LC-ωPBE-D3(BJ)": 12.8, "CCSD(T)": 12.6}, "agreement": "The 5 methods agree in sign, and span 1.2, or 10% of ωB97M-V's value. They share the structures and the model of the water, whose errors aren't in that spread.", "in_another_continuum": {"ωB97M-V in C-PCM": 11.9}}], "free_energy's_parts_kJ_per_mol": {"ωB97M-V energy in a vacuum": -91.7, "ωB97M-V SMD solvation": 6.2, "B3LYP-D4 nuclear motion, with spin and symmetry": 18.7, "total with no outer waters": -66.8, "ωB97M-V change to the model with outer waters": 8.9, "total with 12 outer waters": -57.9}, "species": [{"species": "[Pt(NH₃)₃(H₂O)]²⁺", "spin": "singlet", "spins_tried": ["singlet"], "coordination_number": 4, "shape": "square planar", "opposite_each_other": ["H₂O and NH₃", "NH₃ and NH₃"], "bonds_to_the_centre": [{"donor": "NH₃", "B3LYP-D4_lengths_Å": [2.032, 2.063, 2.068], "ωB97M-V_bond_orders": [0.51, 0.43, 0.43]}, {"donor": "H₂O", "B3LYP-D4_lengths_Å": [2.091], "ωB97M-V_bond_orders": [0.3]}], "ωB97M-V_charges_e": {"Pt": 0.81, "NH₃, on average": 0.33, "H₂O": 0.22}, "most_positive_proton": {"on": "O", "ωB97M-V_charge_e": 0.452, "B3LYP-D4_bond_length_Å": 0.974}, "ωB97M-V_levels_eV": {"highest filled": -9.84, "lowest empty": 0.628}, "ωB97M-V_dipole_D": 2.42, "ωB97M-V_SMD_solvation_energy_kJ_per_mol": -884.7, "CCSD_T1_diagnostic": 0.0134, "B3LYP-D4_zero_point_energy_kJ_per_mol": 378.7, "symmetry_number": 2, "searched": {"relaxations by the learned potential": 352, "constitutions ranked by DFT": 6, "forms that DFT began to relax": 4}, "its_clusters_with_outer_waters": [{"hydrogen_bonds_given_to_the_outer_waters": 6, "hydrogen_bonds_taken_from_them": 1, "ωB97M-V_charge_on_them_e": 0.29, "B3LYP-D4_bonds_to_the_centre_Å": {"NH₃": [2.039, 2.066, 2.069], "H₂O": [2.078]}, "ωB97M-V_chemical_potential_less_that_with_no_outer_waters_kJ_per_mol": 1.8}]}, {"species": "NH₃", "spin": "singlet", "most_positive_proton": {"on": "N", "ωB97M-V_charge_e": 0.304, "B3LYP-D4_bond_length_Å": 1.023}, "ωB97M-V_most_negative_donor's_charge_e": -0.91, "ωB97M-V_levels_eV": {"highest filled": -10.225, "lowest empty": 1.528}, "ωB97M-V_dipole_D": 2.06, "ωB97M-V_SMD_solvation_energy_kJ_per_mol": -13.8, "CCSD_T1_diagnostic": 0.0081, "B3LYP-D4_zero_point_energy_kJ_per_mol": 88.7, "symmetry_number": 3, "searched": {"relaxations by the learned potential": 88, "constitutions ranked by DFT": 1, "forms that DFT began to relax": 1}, "its_clusters_with_outer_waters": [{"hydrogen_bonds_given_to_the_outer_waters": 0, "hydrogen_bonds_taken_from_them": 1, "ωB97M-V_charge_on_them_e": -0.11, "ωB97M-V_chemical_potential_less_that_with_no_outer_waters_kJ_per_mol": 13.4}, {"hydrogen_bonds_given_to_the_outer_waters": 0, "hydrogen_bonds_taken_from_them": 1, "ωB97M-V_charge_on_them_e": -0.12, "ωB97M-V_chemical_potential_less_that_with_no_outer_waters_kJ_per_mol": 7.4}, {"hydrogen_bonds_given_to_the_outer_waters": 1, "hydrogen_bonds_taken_from_them": 1, "ωB97M-V_charge_on_them_e": -0.1, "ωB97M-V_chemical_potential_less_that_with_no_outer_waters_kJ_per_mol": 12.0}]}, {"species": "[Pt(NH₃)₄]²⁺", "spin": "singlet", "spins_tried": ["singlet"], "coordination_number": 4, "shape": "square planar", "bonds_to_the_centre": [{"donor": "NH₃", "B3LYP-D4_lengths_Å": [2.069, 2.071, 2.071, 2.072], "ωB97M-V_bond_orders": [0.43, 0.43, 0.43, 0.43]}], "ωB97M-V_charges_e": {"Pt": 0.76, "NH₃, on average": 0.31}, "most_positive_proton": {"on": "N", "ωB97M-V_charge_e": 0.354, "B3LYP-D4_bond_length_Å": 1.027}, "ωB97M-V_levels_eV": {"highest filled": -9.701, "lowest empty": 0.69}, "ωB97M-V_dipole_D": 0.26, "ωB97M-V_SMD_solvation_energy_kJ_per_mol": -861.5, "CCSD_T1_diagnostic": 0.0132, "B3LYP-D4_zero_point_energy_kJ_per_mol": 415.6, "B3LYP-D4_symmetric_stretch_of_the_bonds_to_the_centre_cm⁻¹": 526, "symmetry_number": 8, "searched": {"relaxations by the learned potential": 440, "constitutions ranked by DFT": 3, "forms that DFT began to relax": 4}, "B3LYP-D4_harmonic_wavenumbers_cm⁻¹": "58i 26i 35 48 163 199 228 244 262 475 478 509 526 720 722 753 786 795 820 836 855 1306 1316 1319 1333 1579 1582 1584 1587 1588 1590 1593 1606 3429 3429 3431 3432 3525 3526 3526 3528 3532 3533 3534 3534", "B3LYP-D4_atoms_Å": "Pt 0.000 0.000 0.000; N 1.486 -0.175 1.430; H 2.014 -1.051 1.366; H 1.092 -0.137 2.377; H 2.176 0.582 1.365; N -1.487 0.174 -1.433; H -1.114 0.014 -2.375; H -1.935 1.096 -1.449; H -2.239 -0.510 -1.291; N -0.021 2.053 0.271; H -0.947 2.381 0.566; H 0.644 2.386 0.977; H 0.207 2.547 -0.599; N -0.018 -2.049 -0.299; H -0.930 -2.453 -0.056; H 0.159 -2.287 -1.281; H 0.680 -2.558 0.254", "its_clusters_with_outer_waters": [{"hydrogen_bonds_given_to_the_outer_waters": 8, "hydrogen_bonds_taken_from_them": 0, "ωB97M-V_charge_on_them_e": 0.26, "B3LYP-D4_bonds_to_the_centre_Å": {"NH₃": [2.065, 2.07, 2.073, 2.077]}, "ωB97M-V_chemical_potential_less_that_with_no_outer_waters_kJ_per_mol": 12.6}], "the_first_cluster's_B3LYP-D4_atoms_Å": "Pt 0.000 0.000 0.000; N 0.333 -0.321 2.018; H 1.334 -0.413 2.218; H -0.124 -1.184 2.352; H -0.027 0.446 2.603; N -0.340 0.305 -2.022; H 0.521 0.550 -2.521; H -1.020 1.061 -2.185; H -0.730 -0.543 -2.464; N -0.709 1.900 0.393; H -1.025 2.019 1.364; H 0.050 2.580 0.226; H -1.486 2.146 -0.236; N 0.734 -1.891 -0.445; H 0.021 -2.469 -0.900; H 1.519 -1.833 -1.100; H 1.064 -2.429 0.368; O -4.618 0.386 -1.369; H -5.054 0.062 -2.172; H -4.056 -0.369 -1.062; O -2.636 2.220 -1.850; H -3.406 1.610 -1.728; H -3.002 3.031 -2.231; O -0.989 -2.803 2.973; H -1.651 -3.190 2.338; H -1.307 -3.017 3.862; O -3.582 -2.298 -4.933; H -3.681 -3.180 -5.326; H -3.361 -1.724 -5.684; O 1.224 -3.824 1.773; H 1.885 -4.240 2.346; H 0.501 -3.503 2.369; O -1.717 -2.160 -2.883; H -2.342 -2.252 -3.637; H -1.184 -2.991 -2.847; O 1.697 3.571 -0.186; H 1.613 4.191 -0.927; H 2.314 2.896 -0.509; O -0.336 -5.197 -0.006; H -0.301 -6.155 0.136; H 0.314 -4.806 0.630; O -2.568 -3.858 1.050; H -1.859 -4.380 0.611; H -2.727 -3.088 0.456; O -0.193 -4.424 -2.636; H -0.187 -4.714 -1.691; H 0.736 -4.253 -2.853; O -1.153 1.912 3.370; H -1.973 1.653 3.819; H -0.800 2.642 3.902; O -2.895 -1.594 -0.524; H -2.201 -1.044 -0.106; H -2.488 -1.845 -1.399"}], "run_times": ["a search by a learned potential (OrbMol-v2, with a cheap continuum), with single points by B3LYP-D4 in C-PCM water in PySCF, 3 runs (3 to 19 atoms): 18 to 147 s each on 8 vCPUs (AMD EPYC, Intel Xeon).", "relaxation of the likeliest forms by B3LYP-D4 in C-PCM water, in PySCF, 3 runs (3 to 16 atoms): 17 to 172 s each on 4 vCPUs (AMD EPYC).", "a search by a learned potential (OrbMol-v2, with a cheap continuum), with single points and forces by B3LYP-D4 in C-PCM water in PySCF (19 atoms): 192 s on 8 vCPUs (AMD EPYC).", "vibrations by B3LYP-D4 in C-PCM water, in PySCF, 2 runs (3 to 4 atoms): 5 to 7 s each on 4 vCPUs (AMD EPYC).", "def2-TZVPD single points in PySCF, in four functionals in SMD water, and in ωB97M-V also in C-PCM and a vacuum, 6 runs (3 to 17 atoms): 11 to 216 s each on 4 vCPUs (AMD EPYC, Intel Xeon).", "vibrations by B3LYP-D4 in C-PCM water, in PySCF, 2 runs (16 to 17 atoms): 143 to 179 s each on 16 vCPUs (AMD EPYC).", "a search of outer waters by a learned potential (OrbMol-v2, with a cheap continuum), 5 runs (40 to 53 atoms): 514 to 1,265 s each on 32 vCPUs (AMD EPYC).", "relaxation with outer waters by B3LYP-D4 in C-PCM water, in PySCF, 5 runs (40 to 53 atoms): 252 to 1,246 s each on 16 vCPUs (AMD EPYC).", "vibrations with outer waters by B3LYP-D4 in C-PCM water, in PySCF, 7 runs (40 to 53 atoms): 763 to 1,803 s each on 32 vCPUs (AMD EPYC).", "def2-TZVPD single points in PySCF, in three functionals in SMD water, 2 runs (52 to 53 atoms): 776 to 952 s each on 16 vCPUs (AMD EPYC).", "def2-TZVPD single points in PySCF, in three functionals in SMD water, 3 runs (40 atoms): 663 to 699 s each on 8 vCPUs (AMD EPYC).", "a search by a learned potential (OrbMol-v2, with a cheap continuum), with single points by B3LYP-D4 in C-PCM water in PySCF (20 atoms): 63 s on 16 vCPUs (Intel Xeon).", "relaxation of the likeliest forms by B3LYP-D4 in C-PCM water, in PySCF (17 atoms): 152 s on 8 vCPUs (AMD EPYC).", "a search by a learned potential (OrbMol-v2, with a cheap continuum), with single points and forces by B3LYP-D4 in C-PCM water in PySCF (20 atoms): 93 s on 16 vCPUs (Intel Xeon)."]}